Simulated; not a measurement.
{"formula": "Y3AsSe6", "space_group": "Cmc2_1", "property": "refractive index and optical absorption", "method": {"name": "r²SCAN+rVV10 by independent particles, moved to HSE06's gap, without excitons, local fields, phonons or spin–orbit coupling", "program": "dft", "known_error": "In our tests on 54 crystals with direct gaps over 1.2 eV, it missed the refractive index measured below the gap by 3% on average, while Abbe numbers were about a quarter too high, and absorption near the edge was often only half the measured."}, "notes": ["Local fields, which are strong in a molecule or a molecular ion, would lower the index most along its bonds, and can halve the birefringence.", "The onsets share the error of HSE06's gap. In our tests on 150 semiconductors to which it gave 1 to 4 eV, HSE06 missed the measured gap by 0.3 eV on average, and was up to about 1 eV too narrow in ionic ones.", "Coordinates of k are in the reciprocal axes of the conventional cell.", "The remaining notes are on the crystal's structure and ground state.", "The gap in r²SCAN+rVV10 is typically 20 to 30% too narrow, by our tests."], "values": {"refractive_index_at_long_wavelengths": 2.95, "electronic_permittivity": 8.73, "refractive_index_at_589_nm": 3.69, "refractive_index_at_589_nm_by_polarisation": {"along a": 3.3, "along b": 3.72, "along c": 4.07}, "birefringence_at_long_wavelengths": 0.305, "birefringence_at_589_nm": 0.77, "abbe_number": null, "onset_of_direct_absorption_at_1_per_μm_eV": 1.81, "onset_above_band_gap_eV": 0.18, "onset_of_direct_absorption_at_10_per_μm_eV": 2.15, "direct_absorption_at_589_nm_per_μm": 7.8, "efficiency_of_an_ideal_solar_cell_0.5_μm_thick_by_direct_absorption_percent": 23.8}, "structure": {"cell": {"a": 11, "b": 13.774, "c": 6.877}, "sites": [["Y", "4a", 0, 0.0953, 0], ["Y", "8b", 0.1812, 0.4008, 0.1063], ["As", "4a", 0, 0.3199, 0.6234], ["Se", "4a", 0, 0.266, 0.2613], ["Se", "4a", 0, 0.4881, 0.8652], ["Se", "8b", 0.1625, 0.2385, 0.8058], ["Se", "8b", 0.1654, 0.0334, 0.3002]], "relaxed_in": "r²SCAN+rVV10", "starting_structure": "a calculated one from the Alexandria database"}, "ground_state": {"method": "r²SCAN+rVV10", "program": "dft", "energy_above_hull_meV_per_atom": 70, "magnetic_order": "none"}, "notes_on_the_results": {"notes": ["Every transition is moved up by 0.46 eV, which makes the least direct gap 1.69 eV, as in HSE06. The band gap in HSE06 is 1.63 eV, and without phonons nothing is absorbed between the two.", "The transition across r²SCAN+rVV10's least direct gap, at the zone-boundary point k = (0, 1, 0), is forbidden or nearly so: its Kane energy 2|p|²/m is under 0.01 eV. The first transition at that point whose mean Kane energy is 1 eV or more lies 1.42 eV higher.", "Some polarisation reaches 1 per μm at 1.79 eV, and at 2.07 eV all of them do, a spread of 0.28 eV. By axis, it is first reached at 2.07 eV along a, 1.79 eV along b and 1.96 eV along c.", "Up to 9 eV, the mean ε₂, smoothed by 0.1 eV, has peaks of 5.2 at 2.3 eV, 8.4 at 3.0 eV, 9.7 at 4.2 eV and 10 at 5.5 eV.", "Light of 589 nm lies above the direct gap, so the index there is the real part of a complex one, which we haven't tested and which can change fast with the wavelength. The mean index doesn't rise from 656 nm to 486, where it is 3.56 and 3.38, so it has no Abbe number.", "Sunlight (AM1.5G) offers 24.6 mA/cm² above the band gap of 1.63 eV, of which a film 500 nm thick on a mirror, with no reflection at its front, absorbs 19.5 by direct transitions. With only the radiative loss of a perfect absorber with that gap, a film's efficiency would be 23.8%."]}, "run_times": {"this_property": ["HSE06 single point with band energies (20 atoms, 36 k-points, bands at 6 k-points): 70 s on 32 vCPUs (Intel Xeon).", "r²SCAN+rVV10 single point with independent-particle optics (20 atoms, 36 k-points, 268 bands, k·p interpolation between the k-points): 4.2 min on 4 vCPUs (Intel Xeon).", "r²SCAN+rVV10 single point with independent-particle optics (20 atoms, 36 k-points, 1 k-point for the optics, 61 empty bands): 2.2 min on 4 vCPUs (Intel Xeon).", "Together these used 63 vCPU-minutes."]}}